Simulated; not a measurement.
{"formula": "YHfCoAs2", "space_group": "P6_3mc", "property": "Bader charges", "method": {"name": "r²SCAN, with Bader's analysis of the density", "program": "our DFT code", "known_error": "In our tests on over 100 crystals, our DFT code's and VASP's mean charges of an element differed by 0.01 e in the median, and by about 0.3 e at most, in perchlorates, where our DFT code's match a calculation with all the electrons."}, "notes": ["Sites are numbered by element in the order of the structure's list, and are given only where an element's atoms differ by 0.05 e or more.", "A Bader charge is not an oxidation state: in a salt it's usually smaller, and in an alloy it also counts how the atoms share the space.", "Our own script averages the atoms' charges, and gives any maximum of the density on a bond between two like atoms of a non-metal or metalloid to those atoms.", "The values leave out spin–orbit coupling.", "The remaining notes are on the crystal's structure and ground state.", "r²SCAN puts the magnetic metals Cr, Fe and Co too low in energy beside many of their compounds, so one that has been made can seem unstable, most of all where that element is among its competing phases."], "caution": "The crystal's structure or ground state is in some doubt; see the notes after the results.", "values": {"mean_charges_e": {"Y": 1.72, "Hf": 1.67, "Co": -0.54, "As": -1.43}, "charges_of_unlike_sites_e": {"As1": -1.6, "As2": -1.25}, "mean_basin_volumes_Å3": {"Y": 15.5, "Hf": 13.7, "Co": 13.9, "As": 25.2}}, "structure": {"cell": {"a": 4.037, "c": 13.252}, "sites": [["Y", "2b", "1/3", "2/3", 0], ["Hf", "2b", "1/3", "2/3", 0.2605], ["Co", "2a", 0, 0, 0.1797], ["As", "2a", 0, 0, 0.366], ["As", "2b", "1/3", "2/3", 0.6299]], "relaxed_in": "r²SCAN", "starting_structure": "a calculated one, made by putting other elements into a structure from the Materials Project or the Crystallography Open Database and relaxing it with the learned potential PET-OMat"}, "ground_state": {"method": "r²SCAN", "program": "our DFT code", "energy_above_hull_meV_per_atom": 41, "magnetic_order": "none"}, "notes_on_the_results": {"notes": ["The remaining notes are on the crystal's structure and ground state.", "In r²SCAN, a gap as narrow as this crystal's is often half the real one, or less."]}, "run_times": {"this_property": ["Our DFT code, r²SCAN single point with Bader charges (10 atoms, 243 k-points): 28 s on 4 vCPUs (AMD EPYC)."]}}